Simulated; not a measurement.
{"title": "Dissociative adsorption, on Ru(0001), with a quarter layer of O in hcp hollows (2×2): Ru(EtCp)₂ dissociates at its bond to EtCp", "sort": "dissociative adsorption", "process": "Steps of this sort occur in chemical vapour and atomic layer deposition. These molecules and this surface are one of many combinations that were calculated for comparison, and need not be a working process.", "equation": "Ru(EtCp)₂ → Ru(EtCp)* + EtCp*", "notation": "A star marks what is bound to the surface. EtCp is ethylcyclopentadienyl.", "surface": "Ru(0001), with a quarter layer of O in hcp hollows (2×2)", "molecules": ["Ru(EtCp)₂, bis(ethylcyclopentadienyl)ruthenium"], "series": [{"series": "on several surfaces: Ru(EtCp)₂ dissociates at its bond to EtCp", "what_changes": "the surface", "here": "Ru(0001), with a quarter layer of O in hcp hollows (2×2)"}, {"series": "on Ru(0001), with a quarter layer of O in hcp hollows (2×2): RuL₂ dissociates at its bond to L", "what_changes": "the ligand L", "here": "EtCp"}], "method": {"slab": "The slab was cut from the bulk crystal, with 4 atomic layers. The lowest 2 are held at the bulk's places. The cell has r²SCAN+rVV10's own lattice constants. For this record DFT relaxed all but the 32 held atoms of the slab's 68 (Ru₆₄O₄), in a periodic cell of 10.79 by 10.79 Å at 120° (1.01 nm²) that is 27.5 Å high.", "dft": "Plane-wave PAW DFT in our DFT code, with a cutoff of 540 eV (around which the plane waves fade out), a 3×3 mesh of k-points shifted from Γ by 0.5 and 0.5 of a step, Gaussian smearing of 0.2 eV and a dipole correction. Each gas is one molecule in a box, at the same cutoff. Structures were converged on r²SCAN+rVV10's own forces, to 0.03 eV/Å unless a doubt says otherwise, by our optimiser, in which a learned potential only chooses the next point. Each energy is then a single point with a search for lower electronic states, magnetic ones included. The values in rev-vdW-DF2 and RPBE are such single points on r²SCAN+rVV10's structures, and not those methods' own minima or saddles. RPBE has no dispersion term, so can put a state that dispersion binds, as it does a large adsorbed molecule, far too high.", "search": "Paths were searched with the potential PET-MAD (PET-MAD-S 1.6, learned from r²SCAN without spin), with D3(BJ) added. From 16 choices of reacting atoms it relaxed 224 poses with the bonds half made, tried to climb from 38 of them to saddles, and drove the bonds from 20 other starts, and found 16 paths, repeats included. The choices were of these sorts: with the molecule's Ru brought to an O atom bonded to three Ru, and its C to a Ru atom bonded to nine Ru; with the molecule's Ru brought to an O atom bonded to three Ru, and its C to a Ru atom bonded to one O and nine Ru; over one Ru atom; with the molecule's Ru brought to a Ru atom bonded to one O and nine Ru, and its C to a Ru atom bonded to nine Ru; with the molecule's Ru brought to a Ru atom bonded to nine Ru, and its C to a Ru atom bonded to one O and nine Ru; with the molecule's Ru brought to a Ru atom bonded to one O and nine Ru, and its C to a Ru atom bonded to one O and nine Ru. A second learned potential made 174 further searches for saddles and relaxed 200 poses of the adsorbed gas. The path that is given began as the second potential's proposal. 7 of the lowest paths were then tried in DFT. The record gives one that runs downhill from the gas if there is one, and otherwise the lowest, preferring those without side reactions. Each saddle has a negative curvature in DFT, and was followed down on both sides. A lower path, or another reaction altogether, may exist. Any barrier between the gas and the path's start wasn't searched for in DFT.", "zero_point_terms": "They are harmonic, from the vibrations of 14 atoms at and around the reacting bonds, with all the others held. Each is for r²SCAN+rVV10's own states, and needn't suit a method whose value is between others. None is given for a value whose free molecule isn't wholly among those atoms.", "warnings": "The optimiser's points go through the program's interface for dynamics, which can warn of a trajectory's energy whenever the search jumps to an unrelated structure. A real change of electronic state at a given structure shows against its single point, and is then listed as a doubt."}, "known_errors": ["This sort of step missed our check against measurements. Against 10 barriers from the gas to the dissociation of H₂, CH₄ and NH₃ on elemental metals, derived from experiments, r²SCAN+rVV10 was off by 0.34 eV on average (55% of their mean size), and too low in 9. Of 24 differences over 0.3 eV between those cases, r²SCAN+rVV10 had the right sign in 24, and was off by 0.26 eV (35%) on average. Most of the references are for a rigid face, where ours relaxes. That of H₂ on Ru is on the way in from the gas, where ours is a later saddle. No precursor was checked.", "In 97 random steps of this kind, searched with one potential, a second search with twice the tries found a path more than 0.1 eV lower, or one with no barrier, in 16, where barriers averaged 0.9 eV. Three slower ones hadn't ended, and neither search can find a mechanism that wasn't among its routes.", "On our structures, mostly of non-metals, VASP's single points repeated 133 of r²SCAN+rVV10's barriers to 0.008 eV on average (1% of their mean size), and 159 reaction energies to 0.012 eV (1%). A finer k-mesh moved such values by under 0.01 eV on average (under 1%), and by 0.17 eV at most.", "Energies are electronic ones, extrapolated to no smearing, with no zero-point, thermal or entropy terms and no spin–orbit coupling. They hold for this slab and coverage, and the slab's size wasn't varied for this case."], "reacting_bonds": {"site_and_mechanism": "over one Ru atom (as the search began, since a pair that it drew together doesn't meet on the path)", "bonds_to_break": ["Ru69–C70", "Ru69–C71", "Ru69–C74", "Ru69–C75", "Ru69–C76"], "pairs_that_the_search_drew_together": ["Ru69–Ru64", "C70–Ru64"]}, "outcome": "Two saddles were found on the path.", "values": [{"quantity": "barrier", "definition": "The energy of saddle 1 less that of the adsorbed complex. It's the path's largest rise from a minimum to a later saddle. The path itself starts 0.09 eV above the latter, and no barrier between those two was calculated.", "eV": {"r²SCAN+rVV10": 1.07, "rev-vdW-DF2": 1.07, "RPBE": 1.7}, "agreement": "The slab's 2 methods with dispersion span 0.00 eV, or 0% of r²SCAN+rVV10's value.", "zero_point_term_to_add_eV": {"r²SCAN+rVV10": -0.06}}, {"quantity": "saddle's energy from the gas", "definition": "The energy of saddle 1 less that of the reactants apart. It's negative where the saddle lies below the gas's level.", "eV": {"r²SCAN+rVV10": -0.49, "rev-vdW-DF2": -0.18, "RPBE": 2.21}, "agreement": "The slab's 2 methods with dispersion agree on the sign, and span 0.31 eV, or 63% of r²SCAN+rVV10's value. RPBE, without dispersion, has the opposite sign to r²SCAN+rVV10."}, {"quantity": "reverse barrier", "definition": "The energy of saddle 1 less that of the path's end. It's the largest such rise on the way back from the path's end.", "eV": {"r²SCAN+rVV10": 0.96, "rev-vdW-DF2": 0.88, "RPBE": 0.3}, "agreement": "The slab's 2 methods with dispersion span 0.08 eV, or 8% of r²SCAN+rVV10's value.", "zero_point_term_to_add_eV": {"r²SCAN+rVV10": -0.02}}, {"quantity": "largest rise", "definition": "Each method's own largest rise from one state to a later one, between the reactants and the products, among the states that it calculated. In r²SCAN+rVV10 it's from the adsorbed complex to saddle 1.", "eV": {"r²SCAN+rVV10": 1.07, "rev-vdW-DF2": 1.07, "RPBE": 2.21}, "agreement": "The slab's 2 methods with dispersion span 0.00 eV, or 0% of r²SCAN+rVV10's value.", "zero_point_term_to_add_eV": {"r²SCAN+rVV10": -0.06}}, {"quantity": "adsorption energy", "definition": "The energy of the adsorbed complex less that of the reactants apart. It's negative where the gas binds, before it reacts. Only places near the reacting sites were searched.", "eV": {"r²SCAN+rVV10": -1.56, "rev-vdW-DF2": -1.25, "RPBE": 0.52}, "agreement": "The slab's 2 methods with dispersion agree on the sign, and span 0.31 eV, or 20% of r²SCAN+rVV10's value. RPBE, without dispersion, has the opposite sign to r²SCAN+rVV10."}, {"quantity": "reaction energy", "definition": "The energy of the path's end less that of the reactants apart. It's negative where the step releases energy. The product is the minimum in which this path ends, and may not be the lowest.", "eV": {"r²SCAN+rVV10": -1.45, "rev-vdW-DF2": -1.06, "RPBE": 1.92}, "agreement": "The slab's 2 methods with dispersion agree on the sign, and span 0.39 eV, or 27% of r²SCAN+rVV10's value. RPBE, without dispersion, has the opposite sign to r²SCAN+rVV10."}, {"quantity": "reaction energy to the lowest product found", "definition": "The same equation's energy, to the lowest product of a separate search over sites and conformers, which a learned potential proposed and DFT relaxed. No path to that product was calculated. This case's series take this value. Its route or site, before it relaxed: with the molecule's Ru brought to a Ru atom bonded to nine Ru, and its C to a Ru atom bonded to one O and nine Ru. In it C70 is bonded to H77, C76, C71 and Ru49; C71 is bonded to C74, C70, C72 and Ru53; C74 is bonded to H83, C71, C75 and Ru53; C75 is bonded to H84, C76, C74 and Ru52; C76 is bonded to H85, C75, C70 and Ru52.", "eV": {"r²SCAN+rVV10": -1.89, "rev-vdW-DF2": -1.47, "RPBE": 1.61}, "agreement": "The slab's 2 methods with dispersion agree on the sign, and span 0.42 eV, or 22% of r²SCAN+rVV10's value. RPBE, without dispersion, has the opposite sign to r²SCAN+rVV10."}], "rate_constants": {"about": "log₁₀ of rates in s⁻¹ over one saddle at one site, by harmonic transition-state theory. Each takes its method's energies, and r²SCAN+rVV10's quantum vibrations of the atoms that the zero-point terms cover, with those under 50 cm⁻¹ raised to that. The spread is that of the methods with dispersion. It isn't the whole error, since tunnelling, other paths, anharmonic motion and the other atoms' entropy are left out. None is given where a barrier is too low for the theory, or from a molecule that the method binds by under 3kT. They haven't been checked against measurements, and aren't rates of growth or etching.", "tables": [{"of": "From the adsorbed complex over saddle 1. The molecule can desorb instead, so this doesn't rank gases by how readily they react.", "rates": [{"celsius": 100, "log10_per_second": {"r²SCAN+rVV10": -0.9, "rev-vdW-DF2": -1.0, "RPBE": null}, "spread_in_decades": 0.1}, {"celsius": 200, "log10_per_second": {"r²SCAN+rVV10": 2.0, "rev-vdW-DF2": 2.0, "RPBE": null}, "spread_in_decades": 0.0}, {"celsius": 300, "log10_per_second": {"r²SCAN+rVV10": 3.9, "rev-vdW-DF2": 3.9, "RPBE": null}, "spread_in_decades": 0.0}, {"celsius": 400, "log10_per_second": {"r²SCAN+rVV10": 5.2, "rev-vdW-DF2": 5.2, "RPBE": null}, "spread_in_decades": 0.0}]}, {"of": "Backwards from the path's end over saddle 1.", "rates": [{"celsius": 100, "log10_per_second": {"r²SCAN+rVV10": -0.5, "rev-vdW-DF2": 0.5, "RPBE": 8.4}, "spread_in_decades": 1.0}, {"celsius": 200, "log10_per_second": {"r²SCAN+rVV10": 2.1, "rev-vdW-DF2": 3.0, "RPBE": 9.2}, "spread_in_decades": 0.9}, {"celsius": 300, "log10_per_second": {"r²SCAN+rVV10": 3.9, "rev-vdW-DF2": 4.5, "RPBE": 9.7}, "spread_in_decades": 0.6}, {"celsius": 400, "log10_per_second": {"r²SCAN+rVV10": 5.1, "rev-vdW-DF2": 5.7, "RPBE": 10.0}, "spread_in_decades": 0.6}]}]}, "states": {"about": "All of these are r²SCAN+rVV10's, unless a key names another method. An atom's number is its place in the cell, and a bonded neighbour is any atom within about 1.3 times the sum of the covalent radii, which at a saddle can be a mere contact. Energies count from the surface before the step, with any arriving gas far away. An imaginary wavenumber is from DFT's curvature along a direction that the optimiser's model gave, so its size is a lower limit. Where a molecule has no bound empty level, its LUMO is a state of its box. A d band's centre is taken from 10 eV below the Fermi level to 5 eV above. The dipole is the whole cell's, and is positive where its positive end is on top.", "in_order": [{"state": "the surface before the step", "is": "a minimum", "bonded_neighbours_Å": {"Ru64": "9 Ru at 2.55 to 2.70"}, "bader_charges_e": {"Ru64": -0.01}, "work_function_eV": 5.29, "d_band_centres_from_the_fermi_level_eV": {"Ru64": -1.7}, "dipole_e_Å": -0.09}, {"state": "the arriving gas", "is": "a molecule of RuC₁₄H₁₈", "lengths_Å": {"Ru69–C70": 2.18, "Ru69–C71": 2.19, "Ru69–C74": 2.18, "Ru69–C75": 2.18, "Ru69–C76": 2.18}, "bonded_neighbours_Å": {"Ru69": "10 C at 2.18 to 2.19", "C70": "H77 1.08, C76 1.43, C71 1.43, Ru69 2.18", "C71": "C74 1.43, C70 1.43, C72 1.50, Ru69 2.19", "C74": "H83 1.08, C75 1.43, C71 1.43, Ru69 2.18", "C75": "H84 1.08, C76 1.43, C74 1.43, Ru69 2.18", "C76": "H85 1.08, C75 1.43, C70 1.43, Ru69 2.18"}, "bader_charges_e": {"Ru69": 0.66, "C70": -0.12, "C71": -0.1, "C74": -0.12, "C75": -0.11, "C76": -0.11}, "homo_lumo_gap_eV": {"r²SCAN+rVV10": 4.27}}, {"state": "the adsorbed complex", "is": "a minimum off the path, the lowest that was found with the gas whole, which may lie at another site", "energy_eV": -1.56, "lengths_Å": {"Ru69–C70": 2.2, "Ru69–C71": 2.22, "Ru69–C74": 2.17, "Ru69–C75": 2.18, "Ru69–C76": 2.16, "C75–Ru64": 2.4, "H84–Ru64": 2.1}, "bonded_neighbours_Å": {"Ru64": "C75 2.40, 9 Ru at 2.58 to 2.72", "Ru69": "10 C at 2.16 to 2.22", "C70": "H77 1.08, C76 1.42, C71 1.43, Ru69 2.20", "C71": "C74 1.42, C70 1.43, C72 1.49, Ru69 2.22", "C74": "H83 1.08, C71 1.42, C75 1.45, Ru69 2.17", "C75": "H84 1.11, C76 1.44, C74 1.45, Ru69 2.18, Ru64 2.40", "C76": "H85 1.08, C70 1.42, C75 1.44, Ru69 2.16", "H84": "C75 1.11"}, "bader_charges_e": {"Ru64": 0.06, "Ru69": 0.69, "C70": -0.1, "C71": -0.07, "C74": -0.13, "C75": -0.26, "C76": -0.11, "H84": 0.07, "sum over the atoms from the gas": 0.11}, "work_function_eV": 4.03, "dipole_e_Å": 0.61, "other_bonds_since_the_reactants": "Ru64–C75 formed"}, {"state": "the path's start", "is": "a minimum", "energy_eV": -1.47, "lengths_Å": {"Ru69–C70": 2.16, "Ru69–C71": 2.21, "Ru69–C74": 2.2, "Ru69–C75": 2.17, "Ru69–C76": 2.18, "Ru69–Ru64": 4.34, "C70–Ru64": 3.34}, "other_bonds_since_the_reactants": "Ru64–C76 and Ru64–H85 formed"}, {"state": "saddle 1", "is": "a saddle", "energy_eV": -0.49, "lengths_Å": {"Ru69–C70": 2.72, "Ru69–C71": 2.34, "Ru69–C74": 2.12, "Ru69–C75": 2.25, "Ru69–C76": 2.73, "Ru69–Ru64": 4.28, "C70–Ru64": 3.21}, "imaginary_wavenumber_per_cm": 81, "bonded_neighbours_Å": {"Ru64": "H85 1.85, C76 2.22, 9 Ru at 2.59 to 2.73", "Ru69": "8 C at 2.11 to 2.34, Ru61 3.11", "C70": "H77 1.08, C71 1.41, C76 1.42", "C71": "C70 1.41, C74 1.44, C72 1.50, Ru69 2.34", "C74": "H83 1.08, C75 1.42, C71 1.44, Ru69 2.12", "C75": "H84 1.08, C74 1.42, C76 1.47, Ru69 2.25", "C76": "H85 1.17, C70 1.42, C75 1.47, Ru64 2.22"}, "bader_charges_e": {"Ru64": 0.07, "Ru69": 0.75, "C70": -0.06, "C71": -0.1, "C74": -0.11, "C75": -0.13, "C76": -0.2, "sum over the atoms from the gas": 0.3}, "work_function_eV": 3.4, "dipole_e_Å": 0.96, "other_bonds_since_the_reactants": "Ru61–Ru69 and Ru64–H85 formed"}, {"state": "intermediate 1", "is": "a minimum", "energy_eV": -1.18, "lengths_Å": {"Ru69–C70": 3.83, "Ru69–C71": 3.26, "Ru69–C74": 2.29, "Ru69–C75": 2.38, "Ru69–C76": 3.47, "Ru69–Ru64": 4.41, "C70–Ru64": 3.01}, "other_bonds_since_the_reactants": "Ru61–Ru69, Ru62–Ru69, Ru64–C76 and O65–Ru69 formed"}, {"state": "saddle 2", "is": "a saddle", "energy_eV": -1.09, "lengths_Å": {"Ru69–C70": 4.27, "Ru69–C71": 3.59, "Ru69–C74": 2.74, "Ru69–C75": 3.08, "Ru69–C76": 4.04, "Ru69–Ru64": 4.6, "C70–Ru64": 3.04}, "imaginary_wavenumber_per_cm": 56, "bonded_neighbours_Å": {"Ru64": "C76 2.22, 9 Ru at 2.57 to 2.73", "Ru69": "O65 2.10, C92 2.15, C91 2.17, C90 2.18, C86 2.21, C87 2.24, Ru61 2.67, Ru62 2.81", "C70": "H77 1.08, C71 1.38, C76 1.47", "C71": "C70 1.38, C74 1.43, C72 1.49", "C74": "H83 1.07, C75 1.39, C71 1.43", "C75": "H84 1.08, C74 1.39, C76 1.44", "C76": "H85 1.09, C75 1.44, C70 1.47, Ru64 2.22"}, "bader_charges_e": {"Ru64": 0.11, "Ru69": 0.61, "C70": -0.12, "C71": -0.02, "C74": -0.09, "C75": -0.07, "C76": -0.17, "sum over the atoms from the gas": 0.29}, "work_function_eV": 3.64, "dipole_e_Å": 0.83, "other_bonds_since_the_reactants": "Ru61–Ru69, Ru62–Ru69 and O65–Ru69 formed"}, {"state": "the path's end", "is": "a minimum", "energy_eV": -1.45, "lengths_Å": {"Ru69–C70": 4.8, "Ru69–C71": 4.16, "Ru69–C74": 3.48, "Ru69–C75": 3.79, "Ru69–C76": 4.62, "Ru69–Ru64": 4.97, "C70–Ru64": 2.91}, "bonded_neighbours_Å": {"Ru64": "C76 2.28, 9 Ru at 2.58 to 2.74", "Ru69": "O65 2.04, C91 2.16, C92 2.19, C90 2.19, C87 2.24, C86 2.24, Ru62 2.51, Ru50 2.79, Ru61 2.83", "C70": "H77 1.11, C71 1.43, C76 1.47, Ru52 2.38, Ru49 2.46", "C71": "C74 1.40, C70 1.43, C72 1.49", "C74": "H83 1.08, C75 1.39, C71 1.40", "C75": "H84 1.08, C74 1.39, C76 1.42", "C76": "H85 1.09, C75 1.42, C70 1.47, Ru64 2.28"}, "bader_charges_e": {"Ru64": 0.1, "Ru69": 0.57, "C70": -0.22, "C71": -0.02, "C74": -0.02, "C75": -0.03, "C76": -0.17, "sum over the atoms from the gas": 0.22}, "work_function_eV": 3.77, "dipole_e_Å": 0.76, "other_bonds_since_the_reactants": "Ru49–C70, Ru50–Ru69, Ru52–C70, Ru61–Ru69, Ru62–Ru69, Ru64–C76 and O65–Ru69 formed"}]}, "structures": {"about": "Positions in Å of the reacting groups and the atoms that hold them, with the vacuum along +z. The slab is periodic in its plane, so two bonded atoms may be printed a cell apart. The minima and saddles are r²SCAN+rVV10's.", "the path's start": "Ru49 6.82 10.09 12.35; Ru50 5.40 12.56 12.36; Ru52 8.10 7.88 12.37; Ru61 3.95 10.09 12.35; Ru62 2.70 12.45 12.30; Ru64 5.39 7.79 12.32; O65 5.38 10.91 13.49; Ru69 4.56 8.49 16.52; C70 6.39 8.68 15.38; C71 6.73 8.06 16.62; C72 7.73 8.56 17.61; C73 8.00 10.06 17.50; C74 5.99 6.83 16.70; C75 5.21 6.68 15.53; C76 5.48 7.81 14.67; H77 6.76 9.63 15.03; H78 7.39 8.31 18.62; H79 8.67 8.02 17.46; H80 8.45 10.31 16.54; H81 8.68 10.39 18.28; H82 7.07 10.63 17.59; H83 6.03 6.14 17.53; H84 4.54 5.86 15.30; H85 4.63 8.25 14.04; C86 3.93 9.88 18.08; C87 3.52 10.42 16.82; C88 3.89 11.78 16.28; C89 2.81 12.41 15.41; C90 2.62 9.48 16.23; C91 2.47 8.37 17.12; C92 3.28 8.62 18.27; H93 4.60 10.35 18.78; H94 4.08 12.44 17.14; H95 4.82 11.74 15.71; H96 1.82 12.40 15.88; H97 2.69 11.82 14.47; H98 3.06 13.44 15.14; H99 2.14 9.58 15.27; H100 1.85 7.51 16.94; H101 3.38 7.97 19.13", "saddle 1": "Ru49 6.83 10.09 12.35; Ru50 5.40 12.56 12.35; Ru52 8.10 7.87 12.35; Ru61 3.94 10.08 12.44; Ru62 2.70 12.46 12.29; Ru64 5.38 7.80 12.35; O65 5.42 10.94 13.53; Ru69 4.11 10.36 15.53; C70 6.32 8.79 15.26; C71 5.86 9.18 16.54; C72 6.73 9.78 17.60; C73 7.71 10.81 17.06; C74 4.54 8.64 16.70; C75 4.13 8.11 15.44; C76 5.30 8.11 14.55; H77 7.31 9.00 14.87; H78 6.11 10.21 18.38; H79 7.29 8.96 18.08; H80 8.43 10.36 16.37; H81 8.28 11.28 17.86; H82 7.19 11.59 16.50; H83 4.00 8.57 17.63; H84 3.23 7.55 15.26; H85 5.56 7.08 14.05; C86 3.83 11.70 17.17; C87 4.00 12.57 16.04; C88 5.03 13.64 15.92; C89 4.49 15.02 16.30; C90 2.93 12.28 15.15; C91 2.11 11.24 15.70; C92 2.65 10.90 16.97; H93 4.47 11.69 18.03; H94 5.89 13.39 16.55; H95 5.40 13.67 14.89; H96 4.15 15.04 17.34; H97 3.64 15.29 15.66; H98 5.26 15.77 16.17; H99 2.67 12.92 14.30; H100 1.21 10.84 15.25; H101 2.23 10.19 17.67", "saddle 2": "Ru49 6.83 10.07 12.40; Ru50 5.39 12.58 12.37; Ru52 8.11 7.87 12.35; Ru61 3.97 10.08 12.36; Ru62 2.72 12.44 12.31; Ru64 5.39 7.81 12.31; O65 5.34 10.99 13.56; Ru69 3.62 11.31 14.72; C70 6.88 8.55 14.86; C71 6.58 9.56 15.76; C72 7.54 10.52 16.38; C73 7.61 11.88 15.68; C74 5.18 9.47 16.04; C75 4.61 8.45 15.28; C76 5.65 7.82 14.51; H77 7.89 8.20 14.69; H78 7.26 10.68 17.42; H79 8.54 10.07 16.38; H80 8.05 11.76 14.67; H81 8.24 12.58 16.23; H82 6.62 12.32 15.55; H83 4.72 9.92 16.90; H84 3.60 8.07 15.37; H85 5.67 6.72 14.54; C86 3.77 12.04 16.80; C87 3.60 13.16 15.97; C88 4.48 14.36 15.93; C89 3.82 15.55 16.64; C90 2.34 12.98 15.28; C91 1.75 11.76 15.72; C92 2.66 11.15 16.63; H93 4.63 11.89 17.44; H94 5.44 14.13 16.39; H95 4.69 14.64 14.89; H96 3.67 15.35 17.70; H97 2.85 15.78 16.19; H98 4.45 16.44 16.54; H99 1.88 13.71 14.64; H100 0.80 11.36 15.39; H101 2.51 10.20 17.11", "the path's end": "Ru49 6.85 10.06 12.48; Ru50 5.40 12.56 12.36; Ru52 8.12 7.86 12.39; Ru61 3.95 10.09 12.39; Ru62 2.70 12.45 12.28; Ru64 5.39 7.81 12.32; O65 5.29 11.00 13.60; Ru69 3.74 11.95 14.51; C70 7.21 8.63 14.45; C71 7.13 9.71 15.39; C72 8.25 10.63 15.75; C73 7.97 12.12 15.52; C74 5.88 9.64 16.01; C75 5.15 8.57 15.49; C76 5.94 7.89 14.53; H77 8.19 8.13 14.44; H78 8.47 10.49 16.82; H79 9.15 10.35 15.21; H80 7.75 12.31 14.45; H81 8.82 12.73 15.81; H82 7.08 12.46 16.06; H83 5.54 10.31 16.79; H84 4.15 8.27 15.78; H85 5.91 6.80 14.49; C86 4.03 12.34 16.69; C87 3.58 13.54 16.08; C88 4.26 14.87 16.14; C89 3.47 15.87 16.99; C90 2.29 13.25 15.52; C91 1.98 11.88 15.77; C92 3.07 11.31 16.49; H93 4.99 12.26 17.20; H94 5.27 14.73 16.54; H95 4.38 15.27 15.13; H96 3.35 15.51 18.01; H97 2.48 16.03 16.57; H98 3.98 16.83 17.02; H99 1.65 13.96 15.00; H100 1.08 11.37 15.44; H101 3.13 10.29 16.84"}, "run_times": ["search for the step's paths with the learned potential PET-MAD and D3(BJ) (101 atoms): 13,670 s on 16 vCPUs (AMD EPYC).", "first guesses at the step's saddles with the learned potential PET-MAD and D3(BJ) (101 atoms): 701 s on 16 vCPUs (AMD EPYC).", "searches for saddles and their ends with a learned potential, and not DFT, 3 runs (101 atoms): 9 to 517 s each on one shared H100.", "turning groups about their bonds, with no energies: 2 s on 4 vCPUs (Intel Xeon).", "relaxations with a learned potential, and not DFT, 2 runs (101 atoms): 54 to 70 s each on one shared H100.", "checks of the proposed structures with the learned potential PET-MAD and D3(BJ), 2 runs (101 atoms): 56 to 340 s each on 8 vCPUs (AMD EPYC).", "r²SCAN+rVV10 relaxation in our DFT code, with the learned potential PET-MAD choosing the steps, 9 runs (68 to 101 atoms): 107 to 662 s each on 16 vCPUs (AMD EPYC).", "r²SCAN+rVV10 single point in our DFT code, with a search for lower electronic states, 14 runs (68 to 101 atoms): 1,123 to 1,751 s each on 16 vCPUs (AMD EPYC).", "r²SCAN+rVV10 relaxation of a molecule in our DFT code, with the learned potential PET-MAD choosing the steps, 2 runs (33 atoms): 130 to 612 s each on 16 vCPUs (AMD EPYC).", "r²SCAN+rVV10 single point of a molecule in our DFT code, with a search for lower electronic states (33 atoms): 80 s on 16 vCPUs (AMD EPYC).", "r²SCAN+rVV10 search for saddles and their ends in our DFT code, with the learned potential PET-MAD choosing the steps (101 atoms): 12,633 s on 16 vCPUs (AMD EPYC).", "search for the lowest product with the learned potential PET-MAD and D3(BJ) (101 atoms): 774 s on 16 vCPUs (AMD EPYC).", "rev-vdW-DF2 single point in our DFT code, with a search for lower electronic states, 2 runs (68 to 101 atoms): 305 to 574 s each on 16 vCPUs (AMD EPYC).", "RPBE single point in our DFT code, with a search for lower electronic states, 2 runs (68 to 101 atoms): 288 to 598 s each on 16 vCPUs (AMD EPYC).", "rev-vdW-DF2 single point of a molecule in our DFT code, with a search for lower electronic states (33 atoms): 36 s on 16 vCPUs (AMD EPYC).", "RPBE single point of a molecule in our DFT code, with a search for lower electronic states (33 atoms): 23 s on 16 vCPUs (Intel Xeon).", "rev-vdW-DF2 single points on 4 structures in our DFT code, with a search for lower electronic states (101 atoms): 2,125 s on 16 vCPUs (AMD EPYC).", "RPBE single points on 4 structures in our DFT code, with a search for lower electronic states (101 atoms): 1,775 s on 16 vCPUs (AMD EPYC).", "r²SCAN+rVV10 force constants by finite differences in our DFT code, 6 runs (33 to 101 atoms): 223 to 6,281 s each on 16 vCPUs (AMD EPYC, Intel Xeon)."]}